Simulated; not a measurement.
{"material": "amorphous Hf₄₆La₃₉Zr₁₅ oxide", "family": "amorphous high-κ oxides", "design": {"base": "Hf", "second": "Zr", "second_percent": 15, "third": "La", "third_percent": 39, "fourth": null, "fourth_percent": 0, "nitrogen": 0}, "nominal_atomic_percent": {"Hf": 16.4, "La": 13.9, "O": 64.35, "Zr": 5.35}, "method": "One cell of this glass, which learned potentials quenched from the melt and DFT then relaxed. One cell's values scatter about the glass's. Springs kept the hot anions from pairing. So fast a quench leaves more disorder than a real glass has, and the composition may really crystallise or unmix. VASP then calculated the cells in r²SCAN+rVV10 at one k-point, without spin. A cell counts as relaxed if no force is over 0.15 eV/Å. A learned potential proposes how the ions follow a strain or a field, and directions in which it slides are pinned. That can leave one cell's modulus a fifth too high. The moduli are Voigt's averages, an upper bound. Neighbours are counted within 1.32 times the cation's usual distance to its three nearest anions, and their means are over the cations. The mean bond length averages each kind of bond's median. The formation energy is from the elements' crystals and molecules, whose runs had their own cutoff and k-meshes, with no correction. The electrons' responses are plain r²SCAN's. The spectrum is of independent electrons on a finer mesh, with the empty bands raised by HSE06's shift. Tauc's line is fitted where α is 30,000 to 200,000 per cm, and no gap is given where it ends well below the cells' lowest transitions. The index is at 633 nm, from ε∞ in a finite field, with that spectrum's dispersion.", "check_against_measurements": {"summary": "Against measurements on dense films and bulk glasses of oxides and oxynitrides, this method's mean error, and its root-mean-square error in a change, were: density 1% low and 5% (45 cases); Young's modulus 18% low and 21% (29 cases); index 1% high and 3% (34 cases); dielectric constant κ 3% low and 37% (76 cases); Tauc gap 13% low and 23% (31 cases, and 1 with no value). Over amorphous materials of all sorts, they were 1% high and 2% for 50 bond lengths, and 1% high and 13% for 53 coordination numbers. No formation energy or thermal conductivity was compared.", "properties": {"density": {"bar": "met", "least_change_taken_as_resolved": "12%"}, "Young's modulus": {"bar": "missed, with an error in a change of 21% (23% among films), against a bar of 11% and 64% for predicting no change", "least_change_taken_as_resolved": "26%"}, "refractive index": {"bar": "missed, with an error in a change of 4.1% among films, against a bar of 3.5% and 19% for predicting no change", "least_change_taken_as_resolved": "7%"}, "dielectric constant κ": {"bar": "missed, with an error in a change of 37% (45% among films), against a bar of 15% and 90% for predicting no change", "least_change_taken_as_resolved": "57%"}, "Tauc gap": {"bar": "missed, with an error in a change of 23%, against a bar of 9% and 39% for predicting no change", "least_change_taken_as_resolved": "26%"}, "mean bond length": {"bar": "missed, with an error in a change of 2.7% among films, against a bar of 2% and 22% for predicting no change", "least_change_taken_as_resolved": "4%"}, "mean coordination number": {"bar": "missed, with an error in a change of 13% (15% among films), against a bar of 10% and 69% for predicting no change", "least_change_taken_as_resolved": "17%"}}}, "known_limit": "In the comparison with measurements, five of nine films with much La or Zr had a calculated κ of 1.6 to 1.8 times the measured one, though two of LaLuO₃ had a third too little. So a rise in κ that comes from adding either may not be real.", "atoms_in_the_cell": {"Hf": 17, "La": 14, "O": 65, "Zr": 5}, "density_g_per_cm3": 7.202, "youngs_modulus_gpa": 106.818, "mean_coordination": 6.278, "mean_bond_length_angstrom": 2.263, "formation_energy_ev_per_atom": -3.727, "bulk_modulus_gpa": 100.956, "shear_modulus_gpa": 40.35, "failures": [], "structure_from_the_learned_potential": {"cubic_cell_side_angstrom": 11.44, "positions_angstrom": {"Hf": [[10.247, 5.839, 3.762], [10.18, 8.888, 3.951], [6.008, 2.144, 0.082], [4.512, 2.529, 5.603], [8.665, 7.394, 1.447], [1.117, 9.873, 6.792], [8.477, 11.234, 10.387], [2.571, 9.358, 1.036], [3.908, 3.762, 2.005], [5.439, 6.726, 0.188], [1.367, 4.477, 6.187], [10.591, 10.692, 1.236], [4.445, 5.78, 5.215], [7.533, 5.148, 6.336], [7.957, 4.392, 10.33], [11.111, 8.787, 10.058], [1.393, 1.66, 7.337]], "La": [[7.153, 4.259, 2.88], [1.456, 0.674, 3.659], [6.614, 8.409, 4.01], [7.248, 1.881, 7.823], [8.12, 0.261, 3.337], [5.118, 10.115, 10.273], [0.88, 6.062, 1.12], [2.518, 7.387, 8.752], [3.908, 4.061, 9.067], [2.04, 1.512, 11.302], [10.013, 2.851, 5.454], [10.146, 2.92, 1.204], [4.367, 10.51, 5.925], [11.236, 4.562, 9.343]], "O": [[0.072, 3.212, 7.467], [6.244, 9.11, 6.28], [9.564, 7.833, 11.141], [2.586, 5.064, 2.012], [2.021, 8.079, 6.599], [7.499, 6.762, 7.553], [10.428, 10.698, 10.58], [3.033, 10.685, 2.398], [7.536, 9.599, 10.546], [0.263, 0.955, 1.392], [8.544, 3.692, 7.238], [9.487, 3.151, 10.268], [0.586, 3.827, 11.38], [1.818, 5.238, 8.015], [6.313, 3.529, 9.58], [5.407, 0.259, 0.7], [4.179, 8.395, 0.25], [0.102, 7.402, 4.457], [9.167, 5.724, 9.377], [7.555, 3.336, 0.615], [3.075, 3.145, 6.768], [6.768, 0.936, 10.064], [5.346, 5.125, 1.422], [1.106, 2.424, 5.308], [8.668, 4.753, 4.733], [6.626, 7.693, 1.73], [6.392, 6.08, 4.815], [4.502, 6.168, 7.194], [5.726, 2.295, 2.246], [4.281, 9.185, 8.168], [8.592, 9.929, 4.86], [5.928, 3.868, 6.346], [2.421, 5.745, 5.03], [8.725, 7.41, 3.86], [1.077, 9.36, 8.75], [8.901, 2.396, 3.263], [5.377, 1.105, 6.711], [2.157, 7.92, 2.424], [9.631, 8.729, 8.646], [2.948, 10.773, 11.012], [10.609, 7.324, 2.23], [7.398, 6.219, 11.17], [3.821, 1.032, 4.475], [2.129, 2.233, 9.113], [5.896, 10.821, 3.653], [4.475, 3.981, 4.061], [0.59, 9.333, 0.546], [11.263, 0.295, 6.978], [8.617, 0.952, 5.811], [10.795, 9.399, 5.941], [8.563, 11.412, 8.357], [6.094, 7.787, 9.601], [11.209, 4.489, 2.705], [4.066, 5.926, 10.291], [8.857, 5.434, 1.972], [4.162, 2.932, 11.344], [10.967, 10.705, 3.3], [2.478, 11.424, 7.025], [4.232, 7.69, 4.638], [11.081, 5.033, 5.513], [9.072, 9.465, 2.118], [2.95, 1.93, 2.105], [0.691, 6.98, 10.193], [2.016, 9.928, 4.841], [8.923, 0.5, 0.894]], "Zr": [[2.089, 7.855, 4.458], [4.627, 0.504, 2.536], [9.41, 10.746, 6.654], [8.243, 7.567, 9.534], [5.659, 7.788, 7.614]]}}, "structure_relaxed_by_dft": {"cubic_cell_side_angstrom": 11.429, "positions_angstrom": {"Hf": [[10.238, 5.829, 3.77], [10.175, 8.877, 3.945], [6.006, 2.151, 0.081], [4.513, 2.527, 5.599], [8.658, 7.39, 1.434], [1.113, 9.852, 6.776], [8.46, 11.239, 10.38], [2.564, 9.356, 1.019], [3.914, 3.77, 2.006], [5.435, 6.731, 0.174], [1.375, 4.464, 6.172], [10.573, 10.69, 1.232], [4.45, 5.784, 5.212], [7.524, 5.144, 6.35], [7.95, 4.391, 10.309], [11.099, 8.786, 10.049], [1.386, 1.64, 7.321]], "La": [[7.135, 4.272, 2.891], [1.454, 0.672, 3.659], [6.628, 8.397, 4.007], [7.229, 1.864, 7.814], [8.103, 0.264, 3.338], [5.112, 10.125, 10.259], [0.88, 6.065, 1.126], [2.52, 7.381, 8.753], [3.897, 4.039, 9.056], [2.025, 1.531, 11.309], [9.987, 2.848, 5.477], [10.126, 2.926, 1.213], [4.366, 10.492, 5.911], [11.23, 4.542, 9.326]], "O": [[0.08, 3.202, 7.445], [6.264, 9.111, 6.296], [9.572, 7.818, 11.123], [2.595, 5.078, 2.049], [2.038, 8.071, 6.584], [7.483, 6.746, 7.569], [10.408, 10.689, 10.569], [3.028, 10.676, 2.39], [7.549, 9.585, 10.551], [0.25, 0.967, 1.401], [8.532, 3.699, 7.266], [9.471, 3.14, 10.249], [0.593, 3.82, 11.366], [1.828, 5.232, 7.997], [6.303, 3.506, 9.583], [5.413, 0.263, 0.702], [4.157, 8.383, 0.229], [0.111, 7.385, 4.456], [9.177, 5.727, 9.377], [7.556, 3.345, 0.611], [3.059, 3.128, 6.754], [6.725, 0.908, 10.043], [5.345, 5.124, 1.4], [1.091, 2.415, 5.286], [8.664, 4.75, 4.751], [6.618, 7.682, 1.726], [6.399, 6.061, 4.799], [4.508, 6.162, 7.193], [5.725, 2.302, 2.238], [4.277, 9.195, 8.161], [8.582, 9.906, 4.841], [5.921, 3.861, 6.35], [2.432, 5.73, 5.013], [8.725, 7.391, 3.848], [1.065, 9.338, 8.731], [8.876, 2.403, 3.276], [5.358, 1.098, 6.71], [2.164, 7.911, 2.403], [9.611, 8.745, 8.618], [2.945, 10.777, 11.001], [10.603, 7.323, 2.232], [7.393, 6.226, 11.146], [3.819, 1.038, 4.471], [2.114, 2.22, 9.103], [5.883, 10.805, 3.652], [4.502, 3.978, 4.049], [0.585, 9.335, 0.535], [11.244, 0.277, 6.975], [8.598, 0.94, 5.813], [10.78, 9.369, 5.932], [8.564, 11.416, 8.361], [6.081, 7.798, 9.606], [11.198, 4.488, 2.701], [4.064, 5.917, 10.266], [8.856, 5.428, 1.957], [4.154, 2.932, 11.333], [10.951, 10.692, 3.292], [2.469, 11.404, 6.998], [4.244, 7.695, 4.641], [11.076, 5.029, 5.509], [9.066, 9.449, 2.106], [2.957, 1.936, 2.12], [0.702, 6.98, 10.207], [2.004, 9.903, 4.823], [8.91, 0.506, 0.902]], "Zr": [[2.095, 7.836, 4.439], [4.618, 0.504, 2.532], [9.388, 10.7, 6.659], [8.233, 7.572, 9.522], [5.649, 7.794, 7.619]]}}, "run_times": ["melt and quench on the learned potential PET-MAD-S 1.6 (with VASP's single points, to correct its pressure), 6 runs (98 to 101 atoms): 7,805 to 9,908 s each on 4 vCPUs (AMD EPYC).", "r²SCAN+rVV10 relaxation in VASP, 6 runs (98 to 101 atoms): 660 to 3,891 s each on 16 vCPUs (AMD EPYC).", "r²SCAN response to a field in VASP, 4 runs (98 to 101 atoms): 1,568 to 4,374 s each on 16 vCPUs (AMD EPYC, Intel Xeon).", "r²SCAN+rVV10 force constants in VASP, 4 runs (98 to 101 atoms): 1,112 to 2,209 s each on 16 vCPUs (AMD EPYC, Intel Xeon).", "r²SCAN+rVV10 elastic constants in VASP, 6 runs (98 to 101 atoms): 1,447 to 4,854 s each on 16 vCPUs (AMD EPYC, Intel Xeon).", "HSE06 levels in VASP, 4 runs (98 to 101 atoms): 325 to 510 s each on 16 vCPUs (AMD EPYC, Intel Xeon).", "r²SCAN optical spectrum in VASP, 4 runs (98 to 101 atoms): 1,186 to 1,533 s each on 16 vCPUs (AMD EPYC, Intel Xeon)."]}